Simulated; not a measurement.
{"formula": "HfNb", "space_group": "Imma", "property": "optical response and colour of a metal", "method": {"name": "r²SCAN", "program": "dft", "known_error": "In our tests on 21 metals, its reflectance near 633 nm missed the measured one by 4 percentage points in the median, but by 19 to 28 in copper, TiN and AuAl₂, and in an earlier test by 38 in VN."}, "notes": ["The spectrum is that of independent particles, without local fields or spin–orbit coupling. The free electrons' damping isn't calculated, but taken as 0.1 eV. The transitions between bands are smeared by 0.1 eV, and their lifetimes, which would smooth peaks and dips, are left out.", "A reflectance is a flat surface's at normal incidence, and the colour is that of its mirror reflection in daylight. They and ε are means over polarisations. The film is free-standing and has that mean ε, and the sunlight is AM1.5G. The sphere is far smaller than the wavelength, and a value for a range is a mean over photon energy.", "The lowest plasmon is taken as the first energy at which ε₁ rises through zero with an ε₂ under 2, or under 5 if that zero is sharp. The strongest peak of energy loss can lie far higher. Over 8 eV ε₁ often grazes zero, so the plasmon can be many eV wide, and another zero could have counted. Its energy hasn't been tested against measurement."], "structure": {"cell": {"a": 3.41, "b": 4.929, "c": 9.556}, "sites": [["Hf", "4e", 0, 0.25, 0.1157], ["Nb", "4e", 0, 0.25, 0.6459]], "relaxed_in": "r²SCAN", "starting_structure": "a calculated one from the Alexandria database"}, "values": {"unscreened_plasma_energy_of_free_electrons_eV": 4.82, "least_unscreened_plasma_energy_over_polarisations_eV": 4.13, "polarisation_of_plasmon_and_onset": "along a", "lowest_plasmon_eV": 13.3, "interband_onset_eV": null, "reflectance_percent": {"450 nm": 50, "550 nm": 51, "633 nm": 58, "650 nm": 59}, "permittivity_at_633_nm": {"ε1": -3.9, "ε2": 18}, "interband_ε2": {"0.5 eV": 84, "0.75 eV": 67, "1 eV": 57, "1.25 eV": 32, "1.5 eV": 22, "2 eV": 17, "3 eV": 17, "5 eV": 12}, "plasmonic_quality_−ε1/ε2_at_633_nm": 0.22, "colour_CIELAB": {"L*": 77, "a*": 4, "b*": 2, "C*": 5}, "sunlight_absorbed_by_an_opaque_piece_percent": 36, "daylight_through_a_10_nm_film_percent": 26, "width_of_hyperbolic_range_eV": 0.0, "absorption_of_a_small_sphere_in_water_um2_per_um3": {"400 to 700 nm": 15, "700 to 1350 nm": 4.3}, "mean_interband_ε2_from_800_to_2500_nm": 49}, "ground_state": {"method": "r²SCAN", "program": "dft", "energy_above_hull_meV_per_atom": 50, "magnetic_order": "none"}, "notes_on_the_results": {"notes": ["The free electrons' plasma energy is 4.82 eV (5.5 along a, 4.7 along b and 4.1 along c). The plasmon is given for light polarised along a, where the crystal conducts best. That polarisation's ε₁ first rises through zero at 2.34 eV, but with an ε₂ of 15 that is too damped to count as a plasmon. The lowest zero that is sharp, or has little loss, is the plasmon at 13.30 eV.", "For light polarised along a, the ε₂ of the transitions between bands is already over 1 at 0.3 eV, the lowest energy that is looked at, so no onset is given. A clear window, in which it stays under 1 just above the plasmon, is looked for only where the plasmon lies under 5 eV.", "At 633 nm, by axis, ε is −4.5 + 16i along a, −7.9 + 13i along b and 0.82 + 25i along c. Depending on the polarisation, it reflects 56% along a, 62% along b and 56% along c, a contrast of 5 points by the unrounded values.", "The absorption of a small sphere of it in water has no strong, clear peak between 0.5 and 5 eV, but rises to 43 μm² per μm³ by 5 eV. The sphere's plasmon needs ε₁ near −3.5 and a small ε₂.", "From 3.65 eV to 4.46 eV, ε₁ is negative for one polarisation and positive for another, and that is the widest of several such stretches. But to count as hyperbolic it has to be larger in size than ε₂ in both, and no such range is 0.05 eV wide. Within that stretch it comes nearest at 4.24 eV, where ε is −0.08 + 13i along a, 1.1 + 13i along b and −2.8 + 16i along c."]}, "run_times": {"this_property": ["r²SCAN single point with independent-particle optics (4 atoms, 800 k-points, 400-point k-mesh for the optics, 85 bands, k·p interpolation between the k-points): 57 s on 4 vCPUs (AMD EPYC)."]}}